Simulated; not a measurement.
{"formula": "Sr2Au2Bi", "space_group": "P4/mbm", "property": "electric field gradients and quadrupole couplings", "method": {"name": "r²SCAN+rVV10", "program": "dft", "known_error": "In our tests on 74 crystals, 83 quadrupole couplings of various elements lay typically 10% from the measured ones, and within 25% four times in five, though small ones can be far off."}, "notes": ["Spin–orbit coupling is left out, which can move the gradients at and beside Au and Bi. In our tests it moved some heavy elements' by next to nothing, and Bi's in Bi₂Se₃ by over half."], "caution": "Some of these results are doubtful; see the notes after them.", "values": {"sites": null}, "structure": {"cell": {"a": 8.315, "c": 4.05}, "sites": [["Sr", "4g", 0.1789, 0.6789, 0], ["Au", "4h", 0.3822, 0.8822, 0.5], ["Bi", "2b", 0, 0, 0.5]], "relaxed_in": "r²SCAN+rVV10", "starting_structure": "a calculated one from the Alexandria database"}, "ground_state": {"method": "r²SCAN+rVV10", "program": "dft", "energy_above_hull_meV_per_atom": 77, "magnetic_order": "none"}, "notes_on_the_results": {"notes": ["The gradients are for atoms at rest. Vzz is the tensor's principal value of largest size, in 10²¹ V/m², and η its asymmetry. C_Q is the size of eQVzz/h, for ²⁰⁹Bi, which has spin 9/2 and Q = −422 mb (arXiv:2503.19488). None is given as a value, since a gradient at Bi didn't settle.", "The gradient at Bi didn't settle, since its Vzz of about −4.70 changes by 2.82 on a coarser mesh of k-points.", "Vzz at other sites: Sr +2.94, Au +25.4.", "At another element's site that isn't called unsure, a coarser mesh of k-points may change the gradient by up to a quarter, or by 0.04 × 10²¹ V/m² where it is small.", "The remaining notes are on the crystal's structure and ground state.", "Another structure of this formula, one from OQMD in space group Cmmm, lies 65 meV per atom below the crystal."]}, "run_times": {"this_property": ["r²SCAN+rVV10 single point with electric field gradients, 2 runs (10 atoms, 800 eV cutoff): 71 s (640 k-points) and 77 s (1,372 k-points) on 16 vCPUs (Intel Xeon)."]}}